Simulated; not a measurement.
{"property": "capture of carriers at a defect's level", "host": "silicon", "formula": "Si", "space_group": "Fd-3m", "defect": "an interstitial Nb", "symbol": "Nb_i", "level": "(+2/+1)", "series": ["Capture at the levels of Nb_i in silicon", "Capture at the (+2/+1) level of Nb_i in silicon, alone and with a neighbouring defect", "Capture at the (+2/+1) level of interstitials in silicon", "Capture at the (+2/+1) level of interstitial Nb, in several hosts"], "method": "Every value is calculated by DFT, and not measured, in our plane-wave PAW DFT code. Each is under its method's name: the screened hybrid HSE06; DD-r²SCAN, which is r²SCAN with a share of 1/ε∞ = 0.089 of unscreened exact exchange; the middle-range hybrid HISS; or plain r²SCAN, whose gap is too narrow. The cell has 216 sites, on r²SCAN's lattice, with a shifted 2×2×2 k-mesh and smooth cutoffs centred on 300 eV (HSE06 and HISS) and 330 eV (DD-r²SCAN and r²SCAN). Each charge's start came from a search of many sites, shapes and spins in r²SCAN and HSE06. HSE06 relaxed those starts. To find two states that a downhill path joins, one charge's structure is then given the other charge and relaxed. Each method relaxed both states at those spins, and followed each along the line through the minima, with closed shells kept unpolarised. Lower electronic states were searched for at both minima's structures, and not at the other points. The points take a looser SCF tolerance than the default, which moved a test's energy by under 0.2 meV. Where the carrier leaves its orbital on the defect, the difference of the two curves is extended as a straight line. Levels have Kumagai and Oba's correction (Phys. Rev. B 89, 195205), and count from that method's own band edges. Cross-sections follow Alkauskas, Yan and Van de Walle (Phys. Rev. B 90, 075202), on each method's anharmonic curves. All take HSE06's electron–phonon coupling with the bands within 26 meV of the edge, uncorrected for the cell's charge, and a point charge's Sommerfeld factor at HSE06's harmonic mean mass. That analysis is by our own code. There is no spin–orbit coupling, dispersion term, vibrational entropy or narrowing of the gap by vibrations.", "lab_check": {"result": "This kind missed most of the marks that were set before it was compared with measurements. Only its levels passed. The figures are HSE06's, mostly for Si, Ge and GaN, and no gate oxide or silicon nitride was checked.", "levels": "Passed in HSE06 and DD-r²SCAN, and missed in the other two. 55 of 57 were found, and missed by 0.13 eV on average (10% of the gap), and by up to 0.67. DD-r²SCAN's missed by 0.13, HISS's by 0.18 and r²SCAN's by 0.28. Differences within a host missed by 0.14 eV, which is 90% of their mean size, though those over 0.2 eV had the right sign in 93% of pairs. The only three in oxides (Ga₂O₃ and ZnO) were all about 0.4 eV too shallow (34 to 71% of their depth). HSE06's gaps of GaN and AlN are 8% too narrow, and the other hybrids' 5 to 16% too wide. Oxides' gaps may be further off.", "relaxation_energies": "Missed. 20 were too large by 0.17 eV on average (53% of the measured mean), as an offset and not a factor, and the other hybrids' were larger still. In GaN about 0.07 eV of that comes from how the measured ones are defined. Changes within a host were good to 28%, and those over 0.1 eV had the right sign in 96% of pairs. Ten phonon energies were 37% too low, largely as they leave out the ions beyond the cell.", "light": "Missed. All 16 energies were too low, by 0.45 eV on average (17%; DD-r²SCAN's missed by 12% and HISS's by 11%) and by up to 1.3 in ZnO, though changes over 0.2 eV within a host all had the right sign. Ten widths in GaN were within 11% on average, but their order was unreliable.", "cross_sections": "Missed badly. 30 of 44 got a value. The 16 that release under three times their relaxation energy were off by a median factor of 10, and by up to 10⁵. The other 14 were off by a median factor of about 6,000, and by up to 10¹⁰ or more, nearly all too low, as were all 7 at attractive centres.", "barriers": "Missed. The cross-sections' own had a value for only 11, which missed by 0.02 eV on average, or as much as their size. Of the 16 classical barriers on the curves, 8 were under 0.1 eV, and the rest were 0.12 to 2.3 eV. So a high barrier or a small cross-section here doesn't show that the real capture is slow."}, "known_error": "A random sample, of 69 levels of 25 defects, was repeated in HSE06 in a cell about twice as large, at one k-point. In gaps over 2 eV the levels moved by 0.3% of the gap on average, the relaxation energies by 1.5% of their mean and the barriers by 5% of theirs. In narrower gaps those were 1.3%, 7% and 27%, the last mostly in a few cases. Cross-sections typically moved under twofold, but at worst by over 10⁵ (in Ge). By the later, fuller set of those repeats, about one in nine distances between the minima, and one in seven Huang–Rhys factors, moved by 10% or more. Searching 26 crossings in all coordinates changed their barriers by about 20% of their mean, and lowered 5 by over 0.1 eV. In a small cell, VASP's HSE06 repeated 172 sums of the two relaxation energies to 0.3% of their mean in the wider gaps, and to 0.5% in the narrower. In one more it ended in another electronic state, and was 55% higher. A barrier that rests on an extended curve is rough. Searching 47 defects again, with three times the random moves, found a state that was over 0.1 eV lower at 5 of their 154 stable charges (3%), all in oxides.", "definitions": "Q is the mass-weighted distance along the straight line from the higher charge's minimum (x = 0) to the lower's (x = 1). A charge's relaxation energy is its energy at the other's structure above its own minimum. Its phonon energy is from the cell's curvature along Q about that minimum, and its Huang–Rhys factor counts the phonons in its relaxation. A barrier on the curves is the least classical energy at which the two states meet, with the carrier at its band's edge. Tunnelling or a crossing off the line can make a real activation energy far lower, and a repulsive centre's field adds to it. Marcus's is (released − λ)²/4λ, for the mean relaxation energy λ, where the two are within twofold. A capture is inverted if it releases more than the final charge's relaxation energy. Light's energies are vertical ones, between the level and that band's edge. They're given where they lie in the gap and both charges keep the carrier on the defect, and don't show that it glows. A width is at half height, for a Gaussian. It takes one vibration along the line for all those in the cell, and so is narrower than they would give wherever soft and stiff ones both take part. A cross-section is for direct capture by many phonons alone, into one final structure, and is the coefficient over √(3kT/m), with the density-of-states mass. It leaves out capture through excited or hydrogen-like states, other vibrations, Auger capture and light, so a real one can be far larger. The carrier is taken to be in its band, though many oxides trap holes by themselves. A host's atom between the sites, with an empty site beside it, has sometimes just swung aside by about 1 Å, with its bonds whole. A small v is a vacancy.", "band_gap_eV": {"HSE06": 1.14, "DD-r²SCAN": 1.15, "HISS": 1.42, "r²SCAN": 0.77}, "level_above_valence_band_eV": {"HSE06": 0.22, "DD-r²SCAN": 0.21, "HISS": 0.44, "r²SCAN": 0.0}, "distance_between_the_minima_u½Å": {"HSE06": 0.9, "DD-r²SCAN": 0.87, "HISS": 0.91, "r²SCAN": 0.82}, "longest_move_of_an_atom_Å": {"HSE06": 0.05, "DD-r²SCAN": 0.05, "HISS": 0.06, "r²SCAN": 0.05}, "states": [{"charge": 2, "net_spin_μB": 3, "structure_in_HSE06": "One Nb lies between the sites, with 10 Si at 2.50 to 2.79 Å.", "relaxation_energy_eV": {"HSE06": 0.08, "DD-r²SCAN": 0.07, "HISS": 0.09, "r²SCAN": 0.06}, "phonon_energy_meV": {"HSE06": 28, "DD-r²SCAN": 28, "HISS": 29, "r²SCAN": 28}, "Huang_Rhys_factor": {"HSE06": 2.8, "DD-r²SCAN": 2.6, "HISS": 3.1, "r²SCAN": 2.3}}, {"charge": 1, "net_spin_μB": 2, "structure_in_HSE06": "One Nb lies between the sites, with 10 Si at 2.44 to 2.81 Å.", "relaxation_energy_eV": {"HSE06": 0.08, "DD-r²SCAN": 0.07, "HISS": 0.09, "r²SCAN": 0.06}, "phonon_energy_meV": {"HSE06": 29, "DD-r²SCAN": 30, "HISS": 31, "r²SCAN": 29}, "Huang_Rhys_factor": {"HSE06": 2.7, "DD-r²SCAN": 2.5, "HISS": 2.9, "r²SCAN": 2.3}}], "electron_capture": {"reaction": "Nb_i(+2) + e⁻ → Nb_i(+1)", "centre": "attractive", "energy_released_eV": {"HSE06": 0.92, "DD-r²SCAN": 0.94, "HISS": 0.98, "r²SCAN": 0.77}, "barrier_rests_on_an_extended_curve_in": "HSE06, DD-r²SCAN, HISS and r²SCAN", "barrier_on_the_curves_eV": {"HSE06": 1.79, "DD-r²SCAN": 2.02, "HISS": 1.78, "r²SCAN": 1.6}, "Marcus's_barrier_eV": {"HSE06": 2.24, "DD-r²SCAN": "over 2.5", "HISS": 2.25, "r²SCAN": 1.92}, "emitted_light_eV": {"HSE06": 0.84, "DD-r²SCAN": 0.87, "HISS": 0.89, "r²SCAN": 0.71}, "its_width_at_0_K_eV": {"HSE06": 0.11, "DD-r²SCAN": 0.11, "HISS": 0.12, "r²SCAN": 0.1}, "absorbed_light_that_frees_the_carrier_eV": {"HSE06": 1.0, "DD-r²SCAN": 1.02, "HISS": 1.07}, "doubts_on_the_cross_section": "In HSE06 the capture releases over three times its relaxation energy, where one vibration gives far too little, and other routes usually take over. An attractive centre often captures much faster through its hydrogen-like states.", "direct_multiphonon_cross_section_at_300_K_cm²": {"HSE06": "under 1e-24", "DD-r²SCAN": "under 1e-24", "HISS": "under 1e-24", "r²SCAN": "under 1e-24"}, "in_HSE06": {"coupling_eV_per_u½Å": 0.019, "coupling_taken_at": "Nb_i(+1)", "Sommerfeld_factor_at_300_K": 15.0}}, "hole_capture": {"reaction": "Nb_i(+1) + h⁺ → Nb_i(+2)", "centre": "repulsive", "energy_released_eV": {"HSE06": 0.22, "DD-r²SCAN": 0.21, "HISS": 0.44, "r²SCAN": 0.0}, "barrier_on_the_curves_eV": {"HSE06": 0.06, "DD-r²SCAN": 0.06, "HISS": 0.37, "r²SCAN": 0.02}, "Marcus's_barrier_eV": {"HSE06": 0.06, "DD-r²SCAN": 0.06, "HISS": 0.35, "r²SCAN": 0.01}, "emitted_light_eV": {"HSE06": 0.14, "DD-r²SCAN": 0.13, "HISS": 0.35}, "its_width_at_0_K_eV": {"HISS": 0.12}, "absorbed_light_that_frees_the_carrier_eV": {"HSE06": 0.3, "DD-r²SCAN": 0.28, "HISS": 0.53, "r²SCAN": 0.07}, "direct_multiphonon_cross_section_at_300_K_cm²": {"HSE06": 1.2e-17, "DD-r²SCAN": 1.3e-17, "HISS": 3.5e-20, "r²SCAN": 5.4e-18}, "its_range_among_the_hybrids_in_decades": 2.6, "in_HSE06": {"coupling_eV_per_u½Å": 0.0074, "coupling_taken_at": "Nb_i(+2)", "Sommerfeld_factor_at_300_K": 0.042, "coefficient_at_300_K_cm³_per_s": 1.9e-10, "cross_section_cm²": {"150 K": 2.9e-18, "450 K": 2.5e-17}, "its_activation_energy_near_300_K_eV": 0.05}}, "agreement_between_methods": {"the_level_lies": {"in the gap's lower half": "HSE06, DD-r²SCAN, HISS and r²SCAN"}, "the_lower_barrier_on_the_curves_is": {"the hole's": "HSE06, DD-r²SCAN, HISS and r²SCAN"}, "the_electron's_capture_is": {"inverted": "HSE06, DD-r²SCAN, HISS and r²SCAN"}, "the_hole's_capture_is": {"inverted": "HSE06, DD-r²SCAN and HISS", "not inverted": "r²SCAN"}, "range_of_λ_among_the_hybrids_as_percent_of_its_mean": 18}, "atoms_in_HSE06": {"orbital_that_takes_the_carrier": "By Löwdin's projections at x = 0.5 and one k-point, which can make like atoms differ, it has 40% on Nb1 (mostly d), 8% on Si10 (mostly p), 8% on Si9 (mostly p) and 8% on Si7 (mostly p), and 5% on the half of the atoms that is furthest from the defect.", "bonds_and_near_distances_that_change_most_Å_from_+2_to_+1": ["Si4–Nb1 2.497 → 2.439", "Si1–Si7 2.443 → 2.389", "Si2–Si9 2.443 → 2.389", "Si10–Si3 2.443 → 2.389", "Si8–Nb1 2.788 → 2.751", "Si6–Nb1 2.788 → 2.751"], "columns": "atom | place at x = 0, in Å from the defect's middle | move to x = 1, in Å | moments at x = 0 and 1, in μB", "nearest_atoms": ["Nb1 | 0.00 0.00 0.00 | 0.00 0.01 -0.01 | 1.27 0.84", "Si1 | -1.44 -1.44 1.44 | -0.04 0.02 -0.02 | 0.09 0.06", "Si2 | 1.44 -1.44 -1.44 | -0.02 0.02 -0.04 | 0.09 0.06", "Si3 | 1.44 1.44 1.44 | -0.02 0.04 -0.02 | 0.09 0.06", "Si4 | -1.44 1.44 -1.44 | 0.03 -0.03 0.03 | 0.09 0.05", "Si5 | 0.00 -2.79 0.00 | 0.01 0.04 0.01 | 0.11 0.10", "Si6 | 0.00 0.00 2.79 | 0.01 -0.01 -0.04 | 0.11 0.10", "Si7 | -2.79 0.00 0.00 | -0.02 -0.02 0.02 | 0.11 0.05", "Si8 | 2.79 0.00 0.00 | -0.04 -0.01 0.01 | 0.11 0.10", "Si9 | 0.00 0.00 -2.79 | 0.02 -0.02 -0.02 | 0.11 0.05", "Si10 | 0.00 2.79 0.00 | 0.02 0.02 0.02 | 0.11 0.05", "Si11 | -2.79 2.79 -2.79 | 0.03 -0.03 0.03 | 0.03 0.01"]}, "curves_in_HSE06": {"columns": "x | Q in u½Å | the cell's energy in eV above its own minimum, of Nb_i(+2) | of Nb_i(+1). Brackets mark a point that the curve leaves out, as one charge's electrons are changing their state there or before it, and a dash one that wasn't obtained.", "points": ["-6.72 | -6.08 | 2.580 | –", "-4.72 | -4.27 | 1.370 | –", "-2.94 | -2.66 | 0.573 | –", "-1.35 | -1.22 | 0.129 | (0.178)", "0.00 | 0.00 | 0.000 | 0.079", "0.25 | 0.23 | 0.005 | 0.045", "0.50 | 0.45 | 0.019 | 0.020", "0.75 | 0.68 | 0.044 | 0.005", "1.00 | 0.90 | 0.079 | 0.000", "2.31 | 2.09 | 0.447 | 0.153", "3.56 | 3.22 | 1.123 | 0.625", "4.74 | 4.29 | (2.083) | 1.425", "5.91 | 5.35 | – | 2.628"]}, "host_crystal": {"primitive_cell_Å": ["0.0000 2.7221 -2.7221", "-2.7221 -2.7221 0.0000", "0.0000 2.7221 2.7221"], "supercell_matrix": [[-3, -6, -3], [-3, 0, 3], [-3, 0, -3]], "nearest_image_Å": 16.3, "means_over_directions_in_HSE06": {"optical_permittivity": 11.22, "static_permittivity": 11.2}, "masses_of_one_band_and_valley_in_HSE06": {"electron": {"density_of_states": 0.32, "harmonic_mean": 0.26}, "hole": {"density_of_states": 0.57, "harmonic_mean": 0.22}}}, "run_times": ["HSE06 relaxation and search for lower electronic states in our DFT code, 2 runs (217 atoms): 39 to 49 s each on one H200.", "HSE06 relaxation and search for lower electronic states in our DFT code (217 atoms): 37 s on one H100.", "HSE06 in our DFT code: both charges' relaxations, the points of both curves, and the searches for lower electronic states (217 atoms): 387 s on one H200.", "HSE06 relaxation of the perfect supercell, and band edges in the primitive cell, in our DFT code (216 atoms): 23 s on one H200.", "HSE06 electron–phonon couplings with the band edges in our DFT code (217 atoms): 259 s on one H200.", "DD-r²SCAN in our DFT code: both charges' relaxations, the points of both curves, and the searches for lower electronic states (217 atoms): 462 s on one H200.", "DD-r²SCAN relaxation of the perfect supercell, and band edges in the primitive cell, in our DFT code (216 atoms): 18 s on one H200.", "HISS in our DFT code: both charges' relaxations, the points of both curves, and the searches for lower electronic states (217 atoms): 445 s on one H200.", "HISS relaxation of the perfect supercell, and band edges in the primitive cell, in our DFT code (216 atoms): 29 s on one H100.", "r²SCAN in our DFT code: both charges' relaxations, the points of both curves, and the searches for lower electronic states (217 atoms): 2,185 s on 32 vCPUs (AMD EPYC).", "r²SCAN relaxation of the perfect supercell, and band edges in the primitive cell, in our DFT code (216 atoms): 31 s on 32 vCPUs (AMD EPYC)."]}